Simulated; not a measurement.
{"defect": "In in place of Al", "place": "2.1 Å into the amorphous Al₂O₃ from interface 1, amorphous InGaZn₄O₇ under amorphous Al₂O₃", "stack": "amorphous Al₂O₃ on amorphous InGaZn₄O₇", "series": ["In on the Al site of amorphous Al₂O₃ in a stack of amorphous Al₂O₃ on amorphous InGaZn₄O₇, by its depth at interface 1, amorphous InGaZn₄O₇ under amorphous Al₂O₃"], "model": "The clean cell has 273 atoms and is 11.0 × 11.0 Å in the plane. It repeats 14 Å of amorphous InGaZn₄O₇ and 11 Å of amorphous Al₂O₃, with no vacuum. The periodic stack has 14 Å of amorphous InGaZn₄O₇ and 11 Å of amorphous Al₂O₃, with two abrupt interfaces and no hydrogen. Both glasses were melted and quenched together, with walls to keep their cations from mixing, on the learned potential NEP89, and then annealed on the learned potential PET-MAD, while a restraint kept the layers from polarising along the normal. This one was chosen from 10 that r²SCAN relaxed, by their energies, gaps, built-in fields and odd coordinations. r²SCAN aged it by keeping whichever of 490 local disturbances lowered it, and relaxed its atoms and its period at a fixed area. The disorder of so small a cell leaves a built-in field of about 0.6 V/nm in the amorphous Al₂O₃, in r²SCAN. It is one model of many possible local structures.", "method": "Plane-wave PAW DFT in our DFT code, with waves that fade out about a cutoff of 510 eV and end at 561, the one k-point (¼, ¼, ¼) and 0.01 eV of Gaussian smearing. The meta-GGA r²SCAN and the screened hybrid HSE06 each relaxed all the atoms, at a fixed lattice. The learned potential PET-MAD, which knows no charge, relaxed 42 starts near this site and proposed 8 forms. Rough neutral single points, and then the relaxed states' orbitals, suggested which charges could be stable with the Fermi level between about -0.2 and 4.1 eV on HSE06's scale below. No charge past ±4 was tried, nor past ±2 in a cell that differs from the clean one only by an O atom or an added H. r²SCAN relaxed the likeliest forms, and some that were built by rule, with the charge 0 or −1. In each charge that it held, it also relaxed any new form among the lowest two that another learned potential found from those forms and 32 or more distortions. That search had two rounds, whose starts and forms are counted together, repeats included. The second had more and other distortions, and handed up to twice as many forms to r²SCAN. HSE06 relaxed the lowest of them and further starts, with the charge 0 or −1. Each charge's lowest state was then solved again, in every functional, with a free spin and a search for lower electronic states. A charge counts only if it stays at the defect. Its periodic images are removed by this study's own solution of Komsa and Pasquarello's model, with a Gaussian charge and a fitted dipole between layers of calculated permittivity, lined up at the far atoms. As a check, HSE06 relaxed each state again in a cell of twice the area, without that search. A layer's band edges are calculated apart, in the same functional on a k-mesh, and lined up by the potential at its inner atoms. They are the bulk material's, and lack a thin layer's confinement, though a monolayer's are those of the lone sheet. A crystal's have r²SCAN's shift from spin–orbit coupling, which nothing else has, and a glass's lie in the tails of its bands. No energy has vibrations or temperature.", "known_errors": "Against 10 measured levels of dangling bonds at Si and SiC under SiO₂, HSE06 was 0.58 eV off on average (28% of the gap). That failed our check, as it did no better between like cases than predicting no change. On Si its +1/0 levels were on average 0.31 eV too low (28%), and its 0/−1 levels 0.13 eV too high (12%). On SiC those of a C adatom over a second-layer C, which may not be the measured centre, were 2.01 eV too high (62%). Against 46 measured levels of main-group defects in bulk crystals, placed in the middle of such stacks' channels, HSE06 gave a value for 43, and was 0.13 eV off on average (7% of the gap). That missed our marks, but beat predicting no change between like cases. Against 24 measured levels of transition metals placed likewise, HSE06 was 0.18 eV off on average (13% of the gap). That passed our check. Against 9 measured levels in insulators, which are less surely assigned, HSE06 gave a value for 7, and was 0.54 eV off on average (8% of the insulator's calculated gap), mostly too low. That missed our marks, but beat predicting no change between like cases. Against 36 measured valence offsets at insulators, HSE06 was 0.73 eV off on average (36% of their size), mostly too low. That missed our marks, but beat predicting no change between like cases. HSE06's isotropic hyperfine couplings were a median of 22% from 9 measured ones. That missed our marks, but beat predicting no change between like cases. A 4×4 k-mesh moved r²SCAN's formation energies of seven defects by up to 0.03 eV (about 1%) in a stack on Si that is 12 Å wide, and a Si vacancy's by 0.18 eV (about 5%) in one of 11 Å. The search for forms had one round unless the method says two, and it can miss a lower one, above all in a glass. After one round, a harder search put some charge over 0.1 eV lower in r²SCAN in 18 of 70 random defects, by 0.55 eV on average (19% of those formation energies) and up to 1.3. After two, a third round did so in 8 of 50 others, by 0.47 eV on average (23% of those formation energies) and up to 1.0. A state with fewer than two unpaired electrons had our DFT code's light search for lower electronic states, and its standard one lowered none of 180 such states. In 139 defects, VASP's r²SCAN levels on the same structures differed by 0.02 eV on average (0.8% of the first layer's HSE06 gap).", "notes": ["None of the other charges that were tried gave HSE06 a deep level in that range. This cell can't show a shallow level.", "The defect may have further levels in its own layer's wider gap, since a charge whose orbital lies in the bands of amorphous InGaZn₄O₇ can't be kept on it here."], "conventions": "Edges, levels and orbitals count from each functional's own valence edge of amorphous InGaZn₄O₇, where that layer comes nearest to the defect. A formation energy has the Fermi level there, and exchanges atoms with tetragonal In and fcc Al. A solid element has its r²SCAN structure, a dense k-mesh, and no spin unless it's Cr, Mn, Fe, Co or Ni. A hybrid's energy for a metal is a doubtful zero, as the program often warned there of an unstable state, and its search lowered Co and Ni by 0.1 to 0.3 eV an atom. Atoms keep their numbers in the clean stack. The near atoms' places count from the defect's centre, with z across the layers. Each is at its periodic image nearest that, so a bond may cross the cell's edge. An IAO charge is an atom's charge in our DFT code's intrinsic atomic orbitals.", "the_site_in_the_clean_stack_in_HSE06": {"atoms": [{"atom": "Al192", "bonds_angstrom": ["O 1.767", "O 1.777", "O 1.796", "O 1.823"], "bond_angles_degrees": [86.4, 106.1, 106.9, 107.3, 118.4, 125.3], "iao_charge": 1.29}]}, "band_edges_eV": {"HSE06": {"amorphous InGaZn₄O₇": {"valence": 0.0, "conduction": 2.47}, "amorphous Al₂O₃": {"valence": 0.03, "conduction": 5.47}}, "HISS": {"amorphous InGaZn₄O₇": {"valence": 0.0, "conduction": 3.4}, "amorphous Al₂O₃": {"valence": -0.06, "conduction": 6.45}}, "TASK": {"amorphous InGaZn₄O₇": {"valence": 0.0, "conduction": 2.25}, "amorphous Al₂O₃": {"valence": -0.11, "conduction": 6.01}}, "r²SCAN": {"amorphous InGaZn₄O₇": {"valence": 0.0, "conduction": 1.32}, "amorphous Al₂O₃": {"valence": -0.01, "conduction": 4.36}}}, "lowest held charges as the Fermi level rises through the gap of amorphous InGaZn₄O₇": {"HSE06": ["0"], "HISS": ["0"], "TASK": ["0"], "r²SCAN": ["0"]}, "charge_states": [{"charge": "0", "formation_energy_eV": {"HSE06": 4.3, "HISS": 4.43, "r²SCAN": 4.11}, "in_HSE06": {"net_spin_moment_mu_B": 0, "atoms": [{"atom": "In274", "bonds_angstrom": {"O261": 2.02, "O101": 2.035, "O234": 2.046, "O269": 2.126, "O87": 2.316}, "iao_charge": 1.25}], "new_bonds_angstrom": {"O70–Al164": 2.1, "O87–In274": 2.32, "O101–In274": 2.04, "O234–In274": 2.05, "O261–In274": 2.02, "O269–In274": 2.13}, "largest_move_of_a_host_atom_angstrom": {"within 5 Å": 0.35, "beyond": 0.17}, "included_correction_for_periodic_images_eV": 0.0, "near_atoms_angstrom": {"In274": [0.0, 0.0, 0.0], "O261": [-1.23, -1.56, 0.35], "O101": [1.89, -0.73, -0.2], "O234": [0.23, 1.72, 1.09], "O269": [0.19, -0.21, -2.11], "O87": [-2.03, 1.1, -0.22], "Al148": [-1.41, 2.32, 0.9], "Al146": [1.97, -0.73, -2.17], "Zn48": [-0.02, 1.74, -2.54], "Zn38": [-1.4, -1.56, -2.38], "Al186": [-0.47, -3.15, -0.06], "Al161": [1.88, 1.98, 1.71], "O94": [1.13, 2.77, -1.32], "O262": [2.27, 0.44, 2.44], "Al164": [-2.74, -1.42, 1.35], "O257": [3.1, 1.69, 0.44], "Al149": [3.37, -0.28, 1.21]}}, "change of HSE06's formation energy in a cell of twice the area, eV": 0.03, "higher_forms_without_the_electronic_search": {"r²SCAN": [{"eV_higher": 0.34, "net_spin_moment_mu_B": 0, "new_bonds_angstrom": {"O101–In274": 2.1, "Al176–O236": 2.23, "O207–In274": 2.23, "O234–In274": 2.18, "O261–In274": 2.09, "O262–In274": 2.22}, "broken_bonds_angstrom": {"O78–Al146": 2.84}}]}}], "to_add_to_HSE06's_formation_energies_eV": {"with Al from amorphous Al₂O₃ that is in equilibrium with the element O": -7.49}, "charges_tried_and_not_held": {"HSE06": {"−1": "an electron lay in the stack's own empty states, wholly or in part"}, "r²SCAN": {"−1": "an electron lay in the stack's own empty states, wholly or in part"}}, "agreement_of_the_functionals": {"formation_energies_of_one_sign": "1 of 1"}, "run_times": ["r²SCAN relaxation in our DFT code, 5 runs (273 atoms): 41 to 228 s each on 16 vCPUs (AMD EPYC).", "search of the defect's forms with the learned potential PET-MAD, 2 runs (273 atoms): 245 to 259 s each on 16 vCPUs (AMD EPYC).", "r²SCAN single point with a search for lower states in our DFT code, 2 runs (273 atoms): 156 to 168 s each on 16 vCPUs (AMD EPYC).", "r²SCAN rough single points on the proposed forms in our DFT code (273 atoms): 145 s on 16 vCPUs (Intel Xeon).", "relaxations with a learned potential, and not DFT, 2 runs (273 atoms): 6 to 15 s each on one shared H100.", "HSE06 relaxation in our DFT code, 2 runs (273 atoms): 400 to 987 s each on 16 vCPUs (AMD EPYC, Intel Xeon).", "HSE06 single point with a search for lower states in our DFT code, 2 runs (273 atoms): 607 to 1,085 s each on 32 vCPUs (AMD EPYC, AMD EPYC 9755).", "HSE06 relaxation in our DFT code (273 atoms): 551 s on 32 vCPUs (AMD EPYC).", "HISS single point with a search for lower states in our DFT code (273 atoms): 53 s on one H100.", "HISS single point with a search for lower states in our DFT code (273 atoms): 625 s on 32 vCPUs (AMD EPYC).", "TASK single point with a search for lower states in our DFT code, 2 runs (273 atoms): 135 to 694 s each on 16 vCPUs (AMD EPYC, Intel Xeon).", "HSE06 relaxation in our DFT code (546 atoms): 30 s on one H200.", "HSE06 relaxation in our DFT code (546 atoms): 40 s on one H100."]}